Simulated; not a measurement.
{"material": "amorphous Si₅₁La₃₄B₁₅ oxide", "family": "silicate glasses and oxynitrides", "design": {"base": "Si", "second": "B", "second_percent": 15, "third": "La", "third_percent": 34, "fourth": null, "fourth_percent": 0, "nitrogen": 0}, "nominal_atomic_percent": {"B": 5.44, "La": 12.34, "O": 63.7, "Si": 18.51}, "method": "One cell of this glass, which learned potentials quenched from the melt and DFT then relaxed. One cell's values scatter about the glass's. Springs kept the hot anions from pairing. So fast a quench leaves more disorder than a real glass has, and the composition may really crystallise or unmix. VASP then calculated the cells in r²SCAN+rVV10 at one k-point, without spin. A cell counts as relaxed if no force is over 0.15 eV/Å. A learned potential proposes how the ions follow a strain or a field, and directions in which it slides are pinned. That can leave one cell's modulus a fifth too high. The moduli are Voigt's averages, an upper bound. Neighbours are counted within 1.32 times the cation's usual distance to its three nearest anions, and their means are over the cations. The mean bond length averages each kind of bond's median. The formation energy is from the elements' crystals and molecules, whose runs had their own cutoff and k-meshes, with no correction. The electrons' responses are plain r²SCAN's. The spectrum is of independent electrons on a finer mesh, with the empty bands raised by HSE06's shift. Tauc's line is fitted where α is 30,000 to 200,000 per cm, and no gap is given where it ends well below the cells' lowest transitions. The index is at 633 nm, from ε∞ in a finite field, with that spectrum's dispersion.", "check_against_measurements": {"summary": "Against measurements on dense films and bulk glasses of oxides and oxynitrides, this method's mean error, and its root-mean-square error in a change, were: density 1% low and 5% (45 cases); Young's modulus 18% low and 21% (29 cases); index 1% high and 3% (34 cases); dielectric constant κ 3% low and 37% (76 cases); Tauc gap 13% low and 23% (31 cases, and 1 with no value). Over amorphous materials of all sorts, they were 1% high and 2% for 50 bond lengths, and 1% high and 13% for 53 coordination numbers. No formation energy or thermal conductivity was compared.", "properties": {"density": {"bar": "met", "least_change_taken_as_resolved": "12%"}, "Young's modulus": {"bar": "missed, with an error in a change of 21% (23% among films), against a bar of 11% and 64% for predicting no change", "least_change_taken_as_resolved": "26%"}, "refractive index": {"bar": "missed, with an error in a change of 4.1% among films, against a bar of 3.5% and 19% for predicting no change", "least_change_taken_as_resolved": "7%"}, "dielectric constant κ": {"bar": "missed, with an error in a change of 37% (45% among films), against a bar of 15% and 90% for predicting no change", "least_change_taken_as_resolved": "45%"}, "Tauc gap": {"bar": "missed, with an error in a change of 23%, against a bar of 9% and 39% for predicting no change", "least_change_taken_as_resolved": "26%"}, "mean bond length": {"bar": "missed, with an error in a change of 2.7% among films, against a bar of 2% and 22% for predicting no change", "least_change_taken_as_resolved": "4%"}, "mean coordination number": {"bar": "missed, with an error in a change of 13% (15% among films), against a bar of 10% and 69% for predicting no change", "least_change_taken_as_resolved": "17%"}}}, "known_limit": "In the comparison with measurements, five of nine films with much La or Zr had a calculated κ of 1.6 to 1.8 times the measured one, though two of LaLuO₃ had a third too little. So a rise in κ that comes from adding either may not be real.", "atoms_in_the_cell": {"B": 6, "La": 12, "O": 65, "Si": 19}, "density_g_per_cm3": 3.878, "youngs_modulus_gpa": 59.538, "mean_coordination": 4.838, "mean_bond_length_angstrom": 2.023, "formation_energy_ev_per_atom": -3.182, "static_dielectric_constant": 9.638, "refractive_index": 1.707, "tauc_gap_ev": 6.521, "bulk_modulus_gpa": 48.307, "shear_modulus_gpa": 22.995, "electronic_dielectric_constant": 2.869, "hse06_gap_between_levels_at_gamma_ev": 6.077, "failures": [], "structure_from_the_learned_potential": {"cubic_cell_side_angstrom": 11.228, "positions_angstrom": {"B": [[4.757, 4.181, 6.028], [9.253, 3.958, 0.444], [1.56, 4.611, 6.085], [9.32, 1.189, 7.5], [0.526, 9.311, 6.427], [1.696, 5.005, 9.381]], "La": [[1.96, 1.113, 5.091], [9.94, 4.581, 7.866], [7.102, 5.654, 1.715], [10.715, 3.618, 3.738], [10.9, 6.708, 1.834], [1.061, 8.378, 9.718], [7.063, 2.527, 5.416], [9.355, 0.874, 10.488], [6.933, 8.269, 4.027], [6.789, 7.261, 7.976], [9.67, 11.087, 4.444], [4.806, 2.194, 0.691]], "O": [[8.037, 10.09, 2.903], [0.984, 8.446, 0.864], [3.383, 8.917, 1.907], [1.521, 8.427, 6.093], [8.716, 8.868, 8.797], [2.854, 9.775, 10.001], [8.736, 1.18, 6.273], [7.537, 5.004, 8.598], [3.596, 2.6, 8.798], [5.668, 7.43, 2.031], [1.221, 3.713, 9.019], [8.517, 9.536, 0.167], [5.157, 9.192, 0.022], [2.995, 5.094, 9.854], [8.727, 9.528, 6.155], [10.003, 5.982, 4.093], [10.131, 7.528, 10.675], [10.03, 3.018, 11.19], [6.526, 3.349, 2.054], [7.374, 5.879, 4.142], [10.978, 8.935, 7.543], [4.926, 0.323, 10.0], [5.349, 4.036, 7.32], [7.468, 7.249, 10.338], [4.718, 6.88, 8.864], [1.481, 10.915, 1.859], [5.597, 5.228, 10.716], [1.071, 4.931, 2.192], [11.172, 1.462, 4.282], [8.668, 6.476, 6.484], [3.753, 0.476, 3.338], [1.951, 3.17, 3.81], [3.785, 6.974, 0.214], [2.553, 3.955, 6.81], [7.644, 1.275, 0.92], [3.541, 7.611, 4.612], [1.928, 5.67, 5.299], [7.493, 0.272, 9.349], [7.974, 4.253, 11.05], [4.804, 3.13, 5.213], [8.575, 2.143, 3.415], [2.292, 9.867, 3.92], [11.18, 10.524, 10.869], [8.817, 4.104, 5.555], [5.758, 1.462, 7.724], [0.306, 10.447, 5.772], [3.785, 11.207, 0.955], [3.62, 9.87, 6.127], [8.646, 7.709, 2.074], [6.02, 3.049, 9.685], [1.63, 1.536, 7.346], [10.366, 9.779, 2.087], [0.851, 6.019, 9.177], [5.894, 8.533, 6.059], [3.233, 3.433, 1.444], [9.785, 11.197, 8.043], [5.373, 9.756, 3.367], [9.434, 4.737, 1.563], [5.657, 0.026, 5.43], [4.566, 5.502, 5.684], [3.499, 5.332, 3.226], [5.645, 10.145, 7.923], [6.249, 1.172, 3.231], [9.46, 2.292, 8.28], [0.27, 4.225, 6.17]], "Si": [[2.175, 2.851, 7.999], [9.465, 9.653, 7.555], [2.741, 8.908, 5.122], [8.721, 8.228, 10.36], [5.271, 0.024, 3.804], [2.974, 10.436, 2.39], [5.114, 2.813, 8.338], [5.218, 9.944, 6.374], [3.393, 6.007, 4.684], [0.446, 9.963, 1.061], [8.726, 5.691, 5.062], [2.452, 4.179, 2.641], [6.047, 0.219, 8.8], [4.25, 6.101, 10.156], [4.545, 8.125, 1.114], [8.808, 9.294, 1.753], [6.851, 4.468, 9.92], [4.092, 10.347, 10.798], [7.408, 1.989, 2.311]]}}, "structure_relaxed_by_dft": {"cubic_cell_side_angstrom": 11.228, "positions_angstrom": {"B": [[4.696, 4.183, 6.117], [9.274, 4.107, 0.217], [1.573, 4.639, 6.205], [9.399, 1.148, 7.453], [0.518, 9.359, 6.394], [1.778, 4.87, 9.44]], "La": [[1.872, 1.065, 4.986], [10.106, 4.479, 8.25], [7.076, 5.593, 1.652], [10.672, 3.687, 3.947], [10.857, 6.686, 1.791], [1.098, 8.345, 9.611], [7.123, 2.723, 5.726], [9.588, 1.005, 10.444], [6.919, 8.129, 4.073], [6.604, 7.233, 7.936], [9.53, 11.127, 4.341], [4.637, 2.114, 0.863]], "O": [[7.979, 9.944, 2.853], [0.982, 8.387, 0.759], [3.342, 8.828, 1.959], [1.69, 8.64, 6.292], [8.618, 8.857, 8.667], [2.889, 9.728, 9.912], [8.81, 1.205, 6.239], [7.507, 4.893, 8.516], [3.528, 2.36, 8.753], [5.613, 7.33, 2.053], [1.26, 3.597, 9.043], [8.511, 9.474, 0.084], [5.124, 9.099, 0.059], [3.073, 4.904, 9.911], [8.684, 9.624, 6.034], [9.927, 6.051, 4.097], [10.13, 7.508, 10.464], [10.124, 3.511, 10.609], [6.525, 3.214, 1.824], [7.338, 5.61, 3.978], [10.911, 8.906, 7.442], [4.995, 0.239, 10.032], [5.203, 4.032, 7.449], [7.457, 7.208, 10.217], [4.481, 6.924, 8.835], [1.449, 10.804, 1.931], [5.616, 5.339, 10.631], [0.985, 4.934, 2.354], [11.103, 1.475, 4.11], [8.139, 6.833, 6.115], [3.8, 0.477, 3.27], [1.914, 3.263, 4.031], [3.703, 6.905, 0.233], [2.58, 3.903, 6.846], [8.493, 1.426, 1.217], [3.607, 7.679, 4.785], [1.935, 5.764, 5.506], [7.579, 0.441, 9.542], [7.911, 4.23, 11.005], [4.86, 3.153, 5.282], [8.287, 2.26, 3.714], [2.368, 9.882, 3.99], [0.007, 10.551, 10.867], [8.868, 4.299, 5.782], [5.859, 1.517, 7.814], [0.212, 10.406, 5.629], [3.71, 11.099, 0.925], [3.781, 10.106, 6.137], [8.605, 7.597, 1.956], [5.868, 3.064, 9.805], [1.503, 1.488, 7.247], [10.338, 9.63, 2.026], [0.959, 5.916, 9.262], [5.913, 8.63, 6.053], [3.158, 3.453, 1.633], [9.77, 11.145, 8.014], [5.313, 9.668, 3.463], [9.467, 4.696, 1.436], [5.866, 0.149, 5.286], [4.568, 5.522, 5.783], [3.406, 5.426, 3.363], [5.905, 10.262, 7.87], [6.245, 0.935, 2.713], [9.589, 2.244, 8.239], [0.279, 4.282, 6.341]], "Si": [[2.143, 2.735, 7.953], [9.401, 9.634, 7.45], [2.889, 9.037, 5.252], [8.698, 8.207, 10.225], [5.35, 11.219, 3.679], [2.98, 10.365, 2.411], [5.034, 2.771, 8.429], [5.404, 10.117, 6.323], [3.38, 6.086, 4.833], [0.44, 9.893, 1.041], [8.613, 5.741, 5.026], [2.39, 4.237, 2.813], [6.179, 0.269, 8.889], [4.196, 6.085, 10.149], [4.489, 8.034, 1.148], [8.761, 9.197, 1.674], [6.795, 4.454, 9.873], [4.104, 10.268, 10.77], [7.495, 1.996, 2.322]]}}, "run_times": ["melt and quench on the learned potential PET-MAD-S 1.6 (with VASP's single points, to correct its pressure), 6 runs (99 to 102 atoms): 5,906 to 7,554 s each on 4 vCPUs (AMD EPYC).", "r²SCAN+rVV10 relaxation in VASP, 6 runs (99 to 102 atoms): 336 to 1,989 s each on 16 vCPUs (AMD EPYC, Intel Xeon).", "r²SCAN response to a field in VASP, 4 runs (99 to 102 atoms): 989 to 2,561 s each on 16 vCPUs (AMD EPYC, Intel Xeon).", "r²SCAN response to a field in VASP (again, by damped steps, as the Born charges had missed their sum rule), 2 runs (99 to 102 atoms): 1,177 to 2,355 s each on 16 vCPUs (AMD EPYC, Intel Xeon).", "r²SCAN+rVV10 force constants in VASP, 4 runs (99 to 102 atoms): 582 to 1,969 s each on 16 vCPUs (AMD EPYC, Intel Xeon).", "r²SCAN+rVV10 elastic constants in VASP, 6 runs (99 to 102 atoms): 885 to 4,131 s each on 16 vCPUs (AMD EPYC, Intel Xeon).", "HSE06 levels in VASP, 4 runs (99 to 102 atoms): 224 to 403 s each on 16 vCPUs (AMD EPYC).", "r²SCAN optical spectrum in VASP, 4 runs (99 to 102 atoms): 630 to 1,383 s each on 16 vCPUs (AMD EPYC, Intel Xeon)."]}